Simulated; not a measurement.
{"material": "W₂B on GaN(0001)", "family": "contacts to nitride semiconductors", "design": {"semiconductor": "GaN", "face": "(0001)", "contact": "W2B"}, "name": "W₂B on GaN(0001)", "semiconductor": "GaN", "semiconductor_face": "(0001)", "contact": "W2B", "contact_structure": "relaxed from COD 1511333", "contact_space_group": "I4/mcm", "spin": "none, so any magnetic order is left out", "terminating_element": null, "segregated_element": null, "method": "Periodic cells of alternating semiconductor and contact, each with two interfaces and its own orientation of the contact, which takes the strain. The learned potential PET-MAD chose each cell's endings and arrangement. Our DFT code then relaxed all but the semiconductor's middle in r²SCAN (PAW, 480 eV). A barrier joins r²SCAN's Fermi level to the bulk's HSE06 band edges through the electrostatic potential in that middle, with spin–orbit coupling in the valence edge. It is the named face's, and the interface energy is the mean of that face's and the opposite one's. The interface energy is against the bulk semiconductor and the strained contact, whose strain energy is the learned potential's, at the chemical potentials given, which are in the middle of any range that is left free, and against the pure element for any added atoms. That with no reservoir has each cell at the potentials that favour it least, of those that the two crystals allow. A relaxation has settled once its forces are under 0.12 eV/Å and the next step promises under 0.03 eV, or once they are under 0.35 eV/Å and two steps have gained under 0.03 eV.", "check_against_measurements": {"summary": "This method failed its comparison with measurements on such contacts. Against published electron barriers of 13 contacts on GaN and AlN, it was 1.16 eV off (root mean square), though studies of n-type and p-type layers differ by more than that among themselves. Within one study, the difference between two contacts was 1.00 eV off, which is worse than the 0.42 eV of predicting none. AlGaN₂, BN, most compounds and interface energies are unchecked. That comparison came before the search was made to favour stoichiometric faces, and a rerun of most of its cases was still worse than predicting none. The calculated gaps of GaN and AlN are 3.15 and 5.61 eV, against a measured 3.43 (Liu et al., MRS Proceedings) and 6.02 (Physical Review B 82, 075208, 2010). So these values are this method's, and aren't known to be a real contact's.", "properties": {}}, "notes": ["on this polar face the barrier is rough, as the potential's slope in the semiconductor's middle is followed in a straight line to the face", "every interface is clean and at 0 K; the search lets the outer 3 to 4 Å of each crystal mix, which for a reactive metal can take up most or all of the contact, as that may be only 11 Å thick", "the search is short and can miss the lowest arrangement, and the barriers have no image lowering or band bending", "the k-mesh is shifted to leave out the zone's centre, so states at a band's very edge aren't sampled; a negative barrier means that the Fermi level lies in the band, and its size is rough", "VASP supplied the band edges' small steps from the k-mesh to the true extrema, and the spin–orbit shift", "in choosing the cells, any more or less N than a stoichiometric face has was priced at whichever end of the semiconductor's range of chemical potentials favours it least", "the search could add or remove outer atoms, so the element that meets the contact needn't be the one that usually ends this face"], "electron_barrier_eV": 1.02, "hole_barrier_eV": 2.13, "hse06_band_gap_eV": 3.15, "interface_energy_J_per_m2": 2.39, "interface_energy_with_no_reservoir_J_per_m2": 2.8, "values_are": "means over the cells", "cells_without_a_result": 0, "barrier_standard_error_eV": 0.39, "barrier_standard_error_is": "from these cells' scatter", "chemical_potentials_against_the_elements_eV": {"Ga": -0.65, "N": -0.65, "W": -0.2, "B": -0.4}, "cells": [{"contact_face": "(100)", "contact_strains_percent": [0.5, -0.7], "area_angstrom2": 52.8, "formula": "B19Ga48N52W39", "electron_barrier_eV": 0.63, "hole_barrier_eV": 2.52, "interface_energy_J_per_m2": 2.39, "rough_electron_barrier_at_the_opposite_face_eV": 0.46, "k_mesh": [6, 4, 1], "largest_force_eV_per_angstrom": 0.222, "relaxation_settled": true, "thickest_mixed_layer_angstrom": 0.0, "contact_atoms": 58, "contact_atoms_over_3.6_angstrom_from_the_semiconductors": 34, "structure_from_the_learned_potential": {"lattice_angstrom": [[0.0, 5.523, 0.0], [-9.565, 0.0, 0.0], [-2.735, -2.299, 35.586]], "species": ["B", "B", "B", "B", "W", "W", "W", "W", "W", "W", "W", "W", "B", "B", "B", "N", "N", "N", "N", "N", "N", "Ga", "Ga", "Ga", "Ga", "Ga", "Ga", "N", "N", "N", "N", "N", "N", "Ga", "Ga", "Ga", "Ga", "Ga", "Ga", "N", "N", "N", "N", "N", "N", "Ga", "Ga", "Ga", "Ga", "Ga", "Ga", "N", "N", "N", "N", "N", "N", "Ga", "Ga", "Ga", "Ga", "Ga", "Ga", "N", "N", "N", "N", "N", "N", "Ga", "Ga", "Ga", "Ga", "Ga", "Ga", "N", "N", "N", "N", "N", "N", "Ga", "Ga", "Ga", "Ga", "Ga", "Ga", "N", "N", "N", "N", "N", "N", "Ga", "Ga", "Ga", "Ga", "Ga", "Ga", "N", "N", "Ga", "N", "N", "Ga", "Ga", "Ga", "Ga", "N", "Ga", "N", "N", "N", "N", "N", "W", "W", "W", "W", "W", "W", "W", "B", "B", "B", "B", "W", "W", "W", "W", "W", "W", "W", "W", "B", "B", "B", "B", "W", "W", "W", "W", "W", "W", "W", "W", "B", "B", "B", "B", "W", "W", "W", "W", "W", "W", "W", "W"], "cartesian_positions_angstrom": [[-1.73, 2.907, -14.734], [-8.746, 2.875, -14.667], [-3.968, 2.916, -14.634], [-6.501, 2.863, -14.622], [-2.823, 1.076, -13.831], [-0.489, 4.69, -13.793], [-5.255, 4.668, -13.716], [-7.624, 1.032, -13.646], [-0.531, 2.038, -12.931], [-2.738, 3.798, -12.771], [-5.158, 2.013, -12.808], [-7.681, 3.711, -12.78], [-3.904, 0.145, -12.156], [-9.051, 0.098, -12.063], [-6.365, 0.084, -11.969], [-1.585, 2.73, -10.98], [-4.808, 2.652, -10.769], [-7.932, 2.913, -10.729], [-3.268, 5.358, -10.813], [-9.458, 0.076, -10.608], [-6.368, 0.012, -10.486], [-1.51, 4.584, -10.17], [-3.173, 1.791, -10.17], [-9.489, 1.94, -10.057], [-6.416, 1.887, -10.001], [-4.822, 4.464, -10.005], [-7.945, 4.624, -9.872], [-1.589, 4.601, -8.221], [-3.17, 1.822, -8.207], [0.0, 1.876, -8.131], [-4.774, 4.571, -8.088], [-6.388, 1.852, -8.064], [-7.973, 4.613, -7.981], [-3.174, 5.515, -7.499], [-1.606, 2.773, -7.495], [-0.026, 0.023, -7.458], [-4.762, 2.734, -7.45], [-6.355, 0.006, -7.414], [-7.973, 2.763, -7.395], [-6.365, 0.0, -5.487], [-7.975, 2.756, -5.476], [-3.18, 0.001, -5.55], [-4.769, 2.752, -5.514], [-0.016, 0.008, -5.52], [-1.6, 2.768, -5.548], [-7.975, 4.611, -4.86], [-0.012, 1.845, -4.857], [-4.769, 4.598, -4.864], [-6.368, 1.842, -4.85], [-1.598, 4.602, -4.865], [-3.18, 1.835, -4.865], [-7.971, 4.602, -2.917], [0.0, 1.841, -2.917], [-4.783, 4.602, -2.917], [-6.377, 1.841, -2.917], [-1.594, 4.602, -2.917], [-3.188, 1.841, -2.917], [-6.377, 0.0, -2.277], [-7.971, 2.761, -2.277], [-3.188, 0.0, -2.277], [-4.783, 2.761, -2.277], [0.0, 0.0, -2.277], [-1.594, 2.761, -2.277], [-6.377, 0.0, -0.32], [-7.971, 2.761, -0.32], [-3.188, 0.0, -0.32], [-4.783, 2.761, -0.32], [0.0, 0.0, -0.32], [-1.594, 2.761, -0.32], [-7.971, 4.602, 0.32], [0.0, 1.841, 0.32], [-4.783, 4.602, 0.32], [-6.377, 1.841, 0.32], [-1.594, 4.602, 0.32], [-3.188, 1.841, 0.32], [-7.971, 4.602, 2.277], [0.0, 1.841, 2.277], [-4.783, 4.602, 2.277], [-6.377, 1.841, 2.277], [-1.594, 4.602, 2.277], [-3.188, 1.841, 2.277], [-6.377, 0.0, 2.917], [-7.971, 2.761, 2.917], [-3.188, 0.0, 2.917], [-4.783, 2.761, 2.917], [0.0, 0.0, 2.917], [-1.594, 2.761, 2.917], [-6.367, -0.01, 4.885], [-7.973, 2.771, 4.895], [-3.19, -0.014, 4.882], [-4.772, 2.772, 4.901], [-0.013, -0.01, 4.884], [-1.607, 2.772, 4.9], [-7.972, 4.632, 5.478], [-0.018, 1.831, 5.442], [-4.767, 4.615, 5.552], [-6.362, 1.832, 5.442], [-1.612, 4.615, 5.551], [-3.189, 1.809, 5.508], [-6.398, 1.83, 7.418], [0.015, 1.829, 7.419], [-7.975, 2.779, 7.766], [-3.192, 1.773, 7.466], [-7.975, 4.632, 7.492], [-4.781, 2.725, 7.994], [-1.602, 2.724, 7.994], [-6.397, 0.044, 8.157], [-9.554, 0.042, 8.16], [-4.786, 4.622, 7.554], [-3.192, -0.022, 8.412], [-1.597, 4.62, 7.553], [-4.918, 2.502, 9.883], [-1.465, 2.5, 9.883], [-6.576, 0.2, 10.098], [-9.377, 0.202, 10.101], [-5.508, 4.17, 10.799], [-0.871, 4.169, 10.799], [-3.191, 2.434, 10.92], [-0.638, 1.492, 11.518], [-5.744, 1.489, 11.516], [-7.971, 5.147, 11.548], [-3.193, 5.11, 11.616], [-6.648, 3.345, 12.518], [-9.3, 3.346, 12.519], [-4.555, 3.353, 12.667], [-1.833, 3.355, 12.667], [-7.976, 1.533, 13.316], [-3.191, 1.569, 13.427], [-0.815, 5.219, 13.543], [-5.571, 5.219, 13.544], [-5.603, 2.368, 14.432], [-0.786, 2.368, 14.436], [-3.193, 4.267, 14.376], [-7.977, 4.231, 14.28], [-8.982, 0.582, 15.287], [-4.24, 0.597, 15.337], [-2.14, 0.595, 15.338], [-6.975, 0.582, 15.287], [-0.79, 4.315, 16.259], [-5.596, 4.318, 16.247], [-3.189, 2.451, 16.307], [-7.981, 2.447, 16.27], [-3.193, 5.166, 17.2], [-7.979, 5.167, 17.185], [-0.792, 1.506, 17.154], [-5.596, 1.514, 17.137], [-6.785, 3.344, 18.107], [-1.929, 3.35, 18.118], [-9.187, 3.342, 18.122], [-4.438, 3.351, 18.109], [-7.989, 1.516, 19.079], [-3.18, 1.536, 19.054], [-0.784, 5.179, 19.074], [-5.604, 5.184, 19.042], [-0.797, 2.434, 19.982], [-5.598, 2.426, 19.926], [-7.982, 4.276, 19.984], [-3.178, 4.31, 19.953]]}, "structure_relaxed_in_r2scan": {"lattice_angstrom": [[0.0, 5.523, 0.0], [-9.565, 0.0, 0.0], [-2.813, -2.304, 35.589]], "species": ["B", "B", "B", "B", "W", "W", "W", "W", "W", "W", "W", "W", "B", "B", "B", "N", "N", "N", "N", "N", "N", "Ga", "Ga", "Ga", "Ga", "Ga", "Ga", "N", "N", "N", "N", "N", "N", "Ga", "Ga", "Ga", "Ga", "Ga", "Ga", "N", "N", "N", "N", "N", "N", "Ga", "Ga", "Ga", "Ga", "Ga", "Ga", "N", "N", "N", "N", "N", "N", "Ga", "Ga", "Ga", "Ga", "Ga", "Ga", "N", "N", "N", "N", "N", "N", "Ga", "Ga", "Ga", "Ga", "Ga", "Ga", "N", "N", "N", "N", "N", "N", "Ga", "Ga", "Ga", "Ga", "Ga", "Ga", "N", "N", "N", "N", "N", "N", "Ga", "Ga", "Ga", "Ga", "Ga", "Ga", "N", "N", "Ga", "N", "N", "Ga", "Ga", "Ga", "Ga", "N", "Ga", "N", "N", "N", "N", "N", "W", "W", "W", "W", "W", "W", "W", "B", "B", "B", "B", "W", "W", "W", "W", "W", "W", "W", "W", "B", "B", "B", "B", "W", "W", "W", "W", "W", "W", "W", "W", "B", "B", "B", "B", "W", "W", "W", "W", "W", "W", "W", "W"], "cartesian_positions_angstrom": [[-1.744, 2.809, -14.792], [-8.545, 2.79, -14.714], [-3.875, 2.813, -14.707], [-6.514, 2.782, -14.662], [-2.756, 0.948, -13.852], [-0.419, 4.521, -13.859], [-5.153, 4.535, -13.74], [-7.537, 0.915, -13.655], [-0.402, 1.928, -13.055], [-2.656, 3.556, -12.845], [-5.106, 1.932, -12.891], [-7.598, 3.683, -12.842], [-3.819, 0.009, -12.153], [-9.073, 0.037, -12.105], [-6.252, 0.008, -11.998], [-1.638, 2.766, -10.916], [-4.804, 2.634, -10.742], [-7.933, 2.898, -10.721], [-3.281, 5.411, -10.732], [-9.488, 0.056, -10.649], [-6.338, -0.019, -10.507], [-1.553, 4.597, -10.165], [-3.194, 1.785, -10.13], [-9.523, 1.946, -10.124], [-6.414, 1.862, -10.032], [-4.809, 4.44, -10.0], [-7.948, 4.622, -9.915], [-1.593, 4.608, -8.184], [-3.177, 1.828, -8.144], [-0.003, 1.874, -8.15], [-4.778, 4.565, -8.057], [-6.393, 1.844, -8.061], [-7.974, 4.619, -7.999], [-3.179, 5.512, -7.489], [-1.6, 2.773, -7.499], [-0.024, 0.028, -7.478], [-4.774, 2.728, -7.446], [-6.36, 0.003, -7.429], [-7.98, 2.763, -7.43], [-6.371, -0.001, -5.483], [-7.978, 2.758, -5.487], [-3.183, -0.002, -5.526], [-4.776, 2.751, -5.496], [-0.013, 0.012, -5.519], [-1.598, 2.769, -5.534], [-7.979, 4.608, -4.874], [-0.011, 1.846, -4.868], [-4.775, 4.598, -4.871], [-6.376, 1.841, -4.861], [-1.596, 4.604, -4.874], [-3.181, 1.836, -4.873], [-7.971, 4.602, -2.917], [0.0, 1.841, -2.917], [-4.783, 4.602, -2.917], [-6.377, 1.841, -2.917], [-1.594, 4.602, -2.917], [-3.188, 1.841, -2.917], [-6.377, 0.0, -2.277], [-7.971, 2.761, -2.277], [-3.188, 0.0, -2.277], [-4.783, 2.761, -2.277], [0.0, 0.0, -2.277], [-1.594, 2.761, -2.277], [-6.377, 0.0, -0.32], [-7.971, 2.761, -0.32], [-3.188, 0.0, -0.32], [-4.783, 2.761, -0.32], [0.0, 0.0, -0.32], [-1.594, 2.761, -0.32], [-7.971, 4.602, 0.32], [0.0, 1.841, 0.32], [-4.783, 4.602, 0.32], [-6.377, 1.841, 0.32], [-1.594, 4.602, 0.32], [-3.188, 1.841, 0.32], [-7.971, 4.602, 2.277], [0.0, 1.841, 2.277], [-4.783, 4.602, 2.277], [-6.377, 1.841, 2.277], [-1.594, 4.602, 2.277], [-3.188, 1.841, 2.277], [-6.377, 0.0, 2.917], [-7.971, 2.761, 2.917], [-3.188, 0.0, 2.917], [-4.783, 2.761, 2.917], [0.0, 0.0, 2.917], [-1.594, 2.761, 2.917], [-6.372, -0.003, 4.867], [-7.971, 2.777, 4.857], [-3.188, -0.015, 4.863], [-4.779, 2.767, 4.882], [-0.004, -0.002, 4.867], [-1.596, 2.767, 4.882], [-7.971, 4.615, 5.509], [0.014, 1.841, 5.48], [-4.775, 4.618, 5.549], [-6.39, 1.841, 5.478], [-1.601, 4.618, 5.548], [-3.188, 1.81, 5.506], [-6.428, 1.847, 7.416], [0.053, 1.85, 7.42], [-7.967, 2.809, 8.117], [-3.187, 1.776, 7.447], [-7.972, 4.626, 7.466], [-4.796, 2.715, 7.958], [-1.58, 2.717, 7.961], [-6.413, 0.048, 8.126], [-9.53, 0.049, 8.127], [-4.793, 4.62, 7.526], [-3.186, -0.04, 8.406], [-1.582, 4.62, 7.523], [-4.893, 2.496, 9.84], [-1.492, 2.5, 9.845], [-6.568, 0.165, 10.093], [-9.393, 0.162, 10.096], [-5.496, 4.153, 10.766], [-0.91, 4.163, 10.772], [-3.199, 2.37, 10.93], [-0.66, 1.475, 11.476], [-5.728, 1.465, 11.469], [-7.98, 5.049, 11.513], [-3.203, 5.141, 11.604], [-6.638, 3.288, 12.507], [-9.325, 3.295, 12.514], [-4.541, 3.27, 12.63], [-1.855, 3.27, 12.635], [-7.985, 1.451, 13.346], [-3.196, 1.483, 13.432], [-0.83, 5.15, 13.497], [-5.572, 5.147, 13.496], [-5.615, 2.277, 14.39], [-0.78, 2.28, 14.398], [-3.198, 4.171, 14.356], [-7.981, 4.154, 14.23], [-9.02, 0.483, 15.26], [-4.304, 0.498, 15.317], [-2.096, 0.498, 15.321], [-6.946, 0.484, 15.257], [-0.791, 4.225, 16.209], [-5.612, 4.213, 16.204], [-3.2, 2.331, 16.28], [-7.982, 2.341, 16.233], [-3.201, 5.04, 17.156], [-7.979, 5.071, 17.139], [-0.786, 1.413, 17.109], [-5.619, 1.416, 17.106], [-6.834, 3.236, 18.068], [-1.968, 3.243, 18.064], [-9.16, 3.246, 18.069], [-4.407, 3.245, 18.061], [-8.008, 1.41, 19.059], [-3.185, 1.439, 19.047], [-0.801, 5.053, 19.006], [-5.61, 5.032, 18.989], [-0.796, 2.354, 19.911], [-5.615, 2.326, 19.859], [-7.996, 4.201, 19.959], [-3.178, 4.242, 19.953]]}}, {"contact_face": "(101)", "contact_strains_percent": [1.6, -0.7], "area_angstrom2": 61.6, "formula": "B22Ga56N60W42", "electron_barrier_eV": 1.42, "hole_barrier_eV": 1.73, "interface_energy_J_per_m2": 2.39, "rough_electron_barrier_at_the_opposite_face_eV": 0.65, "k_mesh": [6, 2, 1], "largest_force_eV_per_angstrom": 0.305, "relaxation_settled": true, "thickest_mixed_layer_angstrom": 0.0, "contact_atoms": 64, "contact_atoms_over_3.6_angstrom_from_the_semiconductors": 37, "structure_from_the_learned_potential": {"lattice_angstrom": [[0.0, 5.523, 0.0], [-11.159, -2.761, 0.0], [1.555, -1.448, 34.588]], "species": ["W", "W", "W", "B", "B", "B", "W", "W", "W", "B", "W", "B", "B", "W", "W", "W", "W", "W", "B", "N", "N", "N", "N", "N", "N", "N", "Ga", "Ga", "Ga", "Ga", "Ga", "Ga", "Ga", "N", "N", "N", "N", "N", "N", "N", "Ga", "Ga", "Ga", "Ga", "Ga", "Ga", "Ga", "N", "N", "N", "N", "N", "N", "N", "Ga", "Ga", "Ga", "Ga", "Ga", "Ga", "Ga", "N", "N", "N", "N", "N", "N", "N", "Ga", "Ga", "Ga", "Ga", "Ga", "Ga", "Ga", "N", "N", "N", "N", "N", "N", "N", "Ga", "Ga", "Ga", "Ga", "Ga", "Ga", "Ga", "N", "N", "N", "N", "N", "N", "N", "Ga", "Ga", "Ga", "Ga", "Ga", "Ga", "Ga", "N", "N", "N", "N", "N", "N", "N", "Ga", "Ga", "Ga", "Ga", "Ga", "Ga", "Ga", "N", "N", "N", "Ga", "N", "N", "N", "Ga", "Ga", "Ga", "Ga", "Ga", "Ga", "N", "N", "N", "N", "N", "W", "W", "W", "B", "B", "B", "W", "W", "W", "W", "W", "W", "B", "B", "B", "W", "W", "W", "W", "W", "W", "B", "B", "B", "W", "W", "W", "W", "W", "W", "B", "B", "B", "W", "W", "W", "W", "W", "W", "B", "B", "B", "W", "W", "W"], "cartesian_positions_angstrom": [[-8.477, 0.766, -14.997], [-1.069, 0.788, -14.982], [-4.813, 3.554, -14.921], [-10.633, 1.703, -14.62], [-3.18, 1.692, -14.502], [-6.924, -1.013, -14.472], [-1.769, 3.611, -14.341], [-9.212, -1.924, -14.353], [-5.476, 0.872, -14.242], [-9.345, 1.726, -13.147], [-10.619, -0.087, -13.073], [-5.684, -1.029, -13.045], [-1.869, 1.672, -13.049], [-7.175, 2.691, -12.975], [-3.235, -0.156, -12.903], [-0.219, 5.38, -12.608], [-4.064, 2.712, -12.582], [-7.753, -0.039, -12.499], [-1.681, 3.074, -12.04], [-9.506, -0.048, -10.914], [-7.853, 2.746, -10.821], [-3.224, 0.005, -10.741], [-4.736, 2.718, -10.674], [-6.521, -0.01, -10.671], [-0.019, 0.012, -10.635], [-1.593, 2.839, -10.568], [-9.477, 1.814, -10.194], [-4.856, -0.897, -10.14], [-11.106, -0.882, -10.079], [-6.36, 1.8, -10.048], [-3.167, 1.792, -9.971], [-7.977, -1.046, -9.957], [-1.663, 4.667, -9.951], [-9.542, 1.831, -8.203], [-4.792, -0.914, -8.154], [-11.142, -0.898, -8.136], [-6.368, 1.839, -8.102], [-7.992, -0.945, -8.064], [-3.178, 1.837, -8.06], [-1.601, 4.626, -8.046], [-11.126, -2.751, -7.488], [-4.786, 2.779, -7.462], [-6.372, -0.005, -7.461], [-9.568, 0.021, -7.456], [-7.973, 2.729, -7.446], [-1.579, 2.766, -7.44], [-3.216, -0.004, -7.423], [-9.566, 0.008, -5.518], [-6.377, -0.003, -5.517], [-7.974, 2.754, -5.51], [-3.195, -0.002, -5.493], [-4.783, 2.766, -5.516], [0.014, 0.003, -5.535], [-1.587, 2.76, -5.505], [0.006, 1.839, -4.863], [-7.971, -0.921, -4.867], [-9.566, 1.843, -4.857], [-4.788, -0.923, -4.855], [-6.373, 1.838, -4.864], [-1.585, 4.607, -4.867], [-3.189, 1.846, -4.861], [0.0, 1.841, -2.917], [-7.971, -0.92, -2.917], [-9.565, 1.841, -2.917], [-4.783, -0.92, -2.917], [-6.377, 1.841, -2.917], [-1.594, 4.602, -2.917], [-3.188, 1.841, -2.917], [-9.565, 0.0, -2.277], [-6.377, 0.0, -2.277], [-7.971, 2.761, -2.277], [-3.188, 0.0, -2.277], [-4.783, 2.761, -2.277], [0.0, 0.0, -2.277], [-1.594, 2.761, -2.277], [-9.565, 0.0, -0.32], [-6.377, 0.0, -0.32], [-7.971, 2.761, -0.32], [-3.188, 0.0, -0.32], [-4.783, 2.761, -0.32], [0.0, 0.0, -0.32], [-1.594, 2.761, -0.32], [0.0, 1.841, 0.32], [-7.971, -0.92, 0.32], [-9.565, 1.841, 0.32], [-4.783, -0.92, 0.32], [-6.377, 1.841, 0.32], [-1.594, 4.602, 0.32], [-3.188, 1.841, 0.32], [0.0, 1.841, 2.277], [-7.971, -0.92, 2.277], [-9.565, 1.841, 2.277], [-4.783, -0.92, 2.277], [-6.377, 1.841, 2.277], [-1.594, 4.602, 2.277], [-3.188, 1.841, 2.277], [-9.565, 0.0, 2.917], [-6.377, 0.0, 2.917], [-7.971, 2.761, 2.917], [-3.188, 0.0, 2.917], [-4.783, 2.761, 2.917], [0.0, 0.0, 2.917], [-1.594, 2.761, 2.917], [-9.566, -0.002, 4.901], [-6.386, -0.001, 4.856], [-7.988, 2.75, 4.864], [-3.185, -0.002, 4.888], [-4.796, 2.767, 4.872], [0.006, -0.0, 4.881], [-1.575, 2.765, 4.876], [0.005, 1.825, 5.532], [-7.959, -0.943, 5.502], [-9.568, 1.846, 5.548], [-4.807, -0.907, 5.495], [-6.403, 1.833, 5.485], [-1.572, 4.603, 5.516], [-3.183, 1.862, 5.458], [-7.933, -0.97, 7.437], [-3.186, 1.889, 7.404], [-4.823, -0.893, 7.468], [-6.413, 0.026, 8.19], [-1.575, 4.604, 7.485], [-9.577, 1.837, 7.517], [-6.407, 1.833, 7.422], [-3.191, 0.04, 7.939], [-4.825, 2.758, 7.972], [-1.607, 2.764, 8.095], [-9.511, -0.026, 8.015], [-7.967, 2.748, 8.251], [-11.155, 2.711, 8.303], [-11.163, -0.944, 7.532], [-3.237, 0.172, 9.827], [-4.828, 2.646, 9.891], [-9.126, -0.269, 9.906], [-1.559, 2.844, 10.135], [-0.074, 1.361, 10.743], [-7.493, 1.277, 10.672], [-3.473, 3.894, 10.808], [-2.191, 0.305, 10.893], [-5.845, 3.009, 10.905], [-9.657, 0.4, 11.083], [-7.981, -1.614, 11.02], [-0.592, 4.241, 11.266], [-4.347, 1.129, 11.239], [-9.419, 2.188, 12.404], [-2.069, 2.132, 12.37], [-5.821, -0.711, 12.389], [-7.983, 0.246, 12.756], [-4.283, 3.018, 12.807], [-0.443, 0.355, 12.898], [-10.197, -0.591, 13.059], [-6.495, 2.078, 12.997], [-2.73, -0.608, 13.074], [-4.252, 1.198, 14.26], [-7.959, -1.568, 14.249], [-0.511, 3.973, 14.273], [-2.769, 3.042, 14.486], [-6.49, 0.27, 14.459], [-10.236, -2.455, 14.456], [-4.936, 4.005, 14.84], [-8.653, 1.252, 14.836], [-1.231, 1.27, 14.871], [-6.353, 2.088, 16.03], [-10.087, -0.663, 16.044], [-2.646, -0.665, 16.061], [-4.776, 0.292, 16.453], [-8.49, 3.058, 16.42], [-1.06, 3.067, 16.469], [-7.043, -0.615, 16.598], [-10.776, 2.162, 16.616], [-3.34, 2.16, 16.631], [-4.852, 3.961, 17.911], [-8.565, 1.191, 17.836], [-1.144, 1.198, 17.883], [-3.42, 0.295, 18.077], [-7.138, 3.042, 18.017], [-10.856, 0.292, 18.049], [-5.541, 1.266, 18.468], [-9.254, -1.51, 18.438], [-1.835, 4.024, 18.487]]}, "structure_relaxed_in_r2scan": {"lattice_angstrom": [[0.0, 5.523, 0.0], [-11.159, -2.761, 0.0], [1.581, -1.534, 34.591]], "species": ["W", "W", "W", "B", "B", "B", "W", "W", "W", "B", "W", "B", "B", "W", "W", "W", "W", "W", "B", "N", "N", "N", "N", "N", "N", "N", "Ga", "Ga", "Ga", "Ga", "Ga", "Ga", "Ga", "N", "N", "N", "N", "N", "N", "N", "Ga", "Ga", "Ga", "Ga", "Ga", "Ga", "Ga", "N", "N", "N", "N", "N", "N", "N", "Ga", "Ga", "Ga", "Ga", "Ga", "Ga", "Ga", "N", "N", "N", "N", "N", "N", "N", "Ga", "Ga", "Ga", "Ga", "Ga", "Ga", "Ga", "N", "N", "N", "N", "N", "N", "N", "Ga", "Ga", "Ga", "Ga", "Ga", "Ga", "Ga", "N", "N", "N", "N", "N", "N", "N", "Ga", "Ga", "Ga", "Ga", "Ga", "Ga", "Ga", "N", "N", "N", "N", "N", "N", "N", "Ga", "Ga", "Ga", "Ga", "Ga", "Ga", "Ga", "N", "N", "N", "Ga", "N", "N", "N", "Ga", "Ga", "Ga", "Ga", "Ga", "Ga", "N", "N", "N", "N", "N", "W", "W", "W", "B", "B", "B", "W", "W", "W", "W", "W", "W", "B", "B", "B", "W", "W", "W", "W", "W", "W", "B", "B", "B", "W", "W", "W", "W", "W", "W", "B", "B", "B", "W", "W", "W", "W", "W", "W", "B", "B", "B", "W", "W", "W"], "cartesian_positions_angstrom": [[-8.499, 0.817, -15.021], [-1.107, 0.844, -14.988], [-4.859, 3.616, -14.988], [-10.667, 1.751, -14.627], [-3.232, 1.772, -14.534], [-6.955, -0.949, -14.499], [-1.833, 3.681, -14.253], [-9.228, -1.874, -14.377], [-5.513, 0.928, -14.274], [-9.376, 1.775, -13.191], [-10.629, -0.034, -13.085], [-5.712, -0.978, -13.071], [-1.917, 1.705, -13.086], [-7.171, 2.767, -13.024], [-3.313, -0.04, -12.946], [-0.182, 5.503, -12.655], [-4.175, 2.772, -12.672], [-7.78, 0.033, -12.509], [-1.451, 2.888, -11.98], [-9.509, -0.043, -10.875], [-7.87, 2.745, -10.818], [-3.235, -0.003, -10.759], [-4.714, 2.734, -10.66], [-6.539, -0.001, -10.668], [-0.036, 0.018, -10.631], [-1.586, 2.812, -10.534], [-9.498, 1.815, -10.191], [-4.868, -0.899, -10.153], [-11.092, -0.892, -10.049], [-6.35, 1.818, -10.069], [-3.178, 1.792, -9.981], [-7.991, -1.037, -9.97], [-1.67, 4.661, -9.979], [-9.548, 1.828, -8.18], [-4.794, -0.916, -8.146], [-11.137, -0.909, -8.098], [-6.368, 1.836, -8.103], [-7.991, -0.95, -8.057], [-3.18, 1.828, -8.052], [-1.606, 4.618, -8.054], [-11.134, -2.763, -7.483], [-4.786, 2.774, -7.47], [-6.374, -0.006, -7.472], [-9.562, 0.014, -7.45], [-7.972, 2.726, -7.452], [-1.583, 2.76, -7.448], [-3.216, -0.01, -7.429], [-9.563, 0.005, -5.506], [-6.377, -0.005, -5.516], [-7.972, 2.751, -5.507], [-3.195, -0.006, -5.49], [-4.783, 2.763, -5.514], [0.01, -0.002, -5.524], [-1.588, 2.758, -5.503], [0.005, 1.837, -4.867], [-7.969, -0.924, -4.871], [-9.565, 1.841, -4.86], [-4.788, -0.925, -4.86], [-6.373, 1.835, -4.869], [-1.589, 4.602, -4.87], [-3.19, 1.842, -4.867], [0.0, 1.841, -2.917], [-7.971, -0.92, -2.917], [-9.565, 1.841, -2.917], [-4.783, -0.92, -2.917], [-6.377, 1.841, -2.917], [-1.594, 4.602, -2.917], [-3.188, 1.841, -2.917], [-9.565, 0.0, -2.277], [-6.377, 0.0, -2.277], [-7.971, 2.761, -2.277], [-3.188, 0.0, -2.277], [-4.783, 2.761, -2.277], [0.0, 0.0, -2.277], [-1.594, 2.761, -2.277], [-9.565, 0.0, -0.32], [-6.377, 0.0, -0.32], [-7.971, 2.761, -0.32], [-3.188, 0.0, -0.32], [-4.783, 2.761, -0.32], [0.0, 0.0, -0.32], [-1.594, 2.761, -0.32], [0.0, 1.841, 0.32], [-7.971, -0.92, 0.32], [-9.565, 1.841, 0.32], [-4.783, -0.92, 0.32], [-6.377, 1.841, 0.32], [-1.594, 4.602, 0.32], [-3.188, 1.841, 0.32], [0.0, 1.841, 2.277], [-7.971, -0.92, 2.277], [-9.565, 1.841, 2.277], [-4.783, -0.92, 2.277], [-6.377, 1.841, 2.277], [-1.594, 4.602, 2.277], [-3.188, 1.841, 2.277], [-9.565, 0.0, 2.917], [-6.377, 0.0, 2.917], [-7.971, 2.761, 2.917], [-3.188, 0.0, 2.917], [-4.783, 2.761, 2.917], [0.0, 0.0, 2.917], [-1.594, 2.761, 2.917], [-9.561, -0.0, 4.89], [-6.385, 0.001, 4.847], [-7.986, 2.753, 4.854], [-3.183, 0.002, 4.877], [-4.791, 2.773, 4.861], [0.009, 0.005, 4.874], [-1.572, 2.767, 4.866], [0.01, 1.831, 5.539], [-7.954, -0.943, 5.515], [-9.565, 1.848, 5.552], [-4.808, -0.901, 5.503], [-6.401, 1.835, 5.488], [-1.569, 4.605, 5.516], [-3.18, 1.866, 5.462], [-7.93, -0.972, 7.442], [-3.181, 1.89, 7.405], [-4.821, -0.884, 7.462], [-6.42, 0.048, 8.236], [-1.575, 4.604, 7.473], [-9.571, 1.837, 7.516], [-6.399, 1.844, 7.409], [-3.191, 0.037, 7.938], [-4.822, 2.766, 7.96], [-1.607, 2.77, 8.104], [-9.499, -0.029, 8.023], [-7.957, 2.741, 8.27], [-11.152, 2.716, 8.3], [-11.158, -0.931, 7.529], [-3.252, 0.17, 9.828], [-4.827, 2.655, 9.886], [-9.116, -0.263, 9.921], [-1.56, 2.837, 10.13], [-0.136, 1.299, 10.765], [-7.486, 1.256, 10.703], [-3.525, 3.889, 10.84], [-2.18, 0.271, 10.855], [-5.874, 3.007, 10.875], [-9.722, 0.397, 11.032], [-8.004, -1.641, 11.042], [-0.62, 4.192, 11.308], [-4.374, 1.102, 11.23], [-9.45, 2.139, 12.43], [-2.085, 2.077, 12.396], [-5.825, -0.72, 12.415], [-7.994, 0.214, 12.756], [-4.316, 2.989, 12.775], [-0.437, 0.318, 12.921], [-10.193, -0.625, 13.067], [-6.5, 2.066, 13.004], [-2.752, -0.643, 13.073], [-4.254, 1.184, 14.26], [-7.99, -1.588, 14.249], [-0.551, 3.94, 14.288], [-2.778, 3.027, 14.493], [-6.507, 0.257, 14.459], [-10.25, -2.494, 14.461], [-4.94, 3.99, 14.84], [-8.677, 1.231, 14.842], [-1.238, 1.254, 14.876], [-6.37, 2.066, 16.028], [-10.098, -0.695, 16.042], [-2.647, -0.698, 16.075], [-4.792, 0.281, 16.419], [-8.5, 3.043, 16.431], [-1.072, 3.042, 16.473], [-7.044, -0.64, 16.583], [-10.771, 2.135, 16.611], [-3.343, 2.126, 16.621], [-4.855, 3.948, 17.888], [-8.574, 1.16, 17.838], [-1.128, 1.178, 17.898], [-3.402, 0.27, 18.078], [-7.144, 3.026, 18.001], [-10.857, 0.265, 18.067], [-5.548, 1.232, 18.44], [-9.248, -1.534, 18.452], [-1.827, 3.997, 18.486]]}}], "notes_on_the_results": {"notes": ["the search could add or remove atoms at the chemical potentials given, as if from a reservoir, and the interface energy includes what that gained; had the two crystals been their only source, with pure elements left over, the same cells would give 2.80 J/m², or less if those elements reacted in turn"]}, "run_times": ["structure search with the learned potential PET-MAD, 3 runs (127 to 180 atoms): 502 to 702 s each on 16 vCPUs (Intel Xeon).", "r²SCAN relaxation in our DFT code, 2 runs (158 to 180 atoms): 304 to 644 s each on 16 vCPUs (AMD EPYC).", "r²SCAN single point in our DFT code (158 atoms): 1,764 s on 16 vCPUs (Intel Xeon).", "r²SCAN single point in our DFT code (180 atoms): 187 s on 16 vCPUs (Intel Xeon)."]}